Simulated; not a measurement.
{"formula": "C10H14N8NiO2", "space_group": "C2/m", "property": "phonon spectrum", "method": {"name": "harmonic phonons by finite displacements in r²SCAN+rVV10", "program": "Our DFT code for the forces and phonopy 4.13 for the interpolation, with our own scripts for the force constants and sums", "known_error": "In our tests of r²SCAN, 11 of 136 crystals with a measured structure had an imaginary mode, and in 7 crystals whose lowest mode was at 20i to 73i cm⁻¹, VASP's lay within 9 cm⁻¹ of it."}, "notes": ["The force constants are from frozen waves at 6 distinct wavevectors, on a superlattice that is at least 14 Å across.", "The LO–TO splitting is from Born charges and ε∞ found by perturbation theory in our DFT code with PBEsol+U, on the crystal as relaxed in PBEsol+U, with a U of 6.2 eV on Ni, so the longitudinal modes and the highest frequency are less sure than the rest.", "The zone's boundary is listed only where a wave doubles the cell.", "The dispersion's lines are in the reciprocal axes of the conventional cell, and run from Γ up to the wave that doubles the primitive cell. A point with * is interpolated, which is least sure for the lowest branches, and can make a real mode imaginary. At ζ = 0 the longitudinal modes have their shift for that direction. Only the lowest and the highest modes are listed, and … stands for the rest.", "A negative frequency is an imaginary one.", "Wavevectors q are in the reciprocal axes of the conventional cell.", "The remaining notes are on the crystal's structure and ground state.", "Without a U, the gap in r²SCAN+rVV10 of a compound with moments on an open d shell can be several times too narrow.", "r²SCAN+rVV10 can choose the wrong magnetic order, or give one to a crystal that really has none."], "caution": "Some of these results are doubtful; see the notes after them.", "values": {"has_imaginary_modes": true, "most_imaginary_frequency_cm-1": -48, "most_imaginary_at": "q = (0, 0, 1/2)", "highest_frequency_cm-1": 3168, "optical_frequencies_at_gamma_cm-1": [-47, 32, 62, 73, 77, 79, 93, 96, 100, 113, 121, 140, 145, 157, 159, 171, 172, 174, 187, 188, 205, 212, 215, 232, 239, 252, 267, 272, 272, 275, 281, 303, 378, 390, 390, 396, 413, 414, 508, 511, 527, 533, 540, 543, 670, 673, 683, 687, 871, 875, 974, 975, 1029, 1030, 1061, 1063, 1121, 1123, 1124, 1126, 1175, 1175, 1256, 1257, 1400, 1400, 1402, 1403, 1417, 1421, 1440, 1442, 1451, 1454, 1460, 1475, 1480, 1482, 1489, 1491, 1534, 1538, 1668, 1672, 2235, 2245, 2298, 2300, 3010, 3010, 3032, 3033, 3056, 3056, 3078, 3078, 3095, 3095, 3120, 3120, 3164, 3168], "frequencies_at_zone_boundary_cm-1": {"q = (0, 0, 1/2)": [-48, 20, 24, 52, 59, 72, 77, 77, 80, 87, 88, 90, 105, 130, 135, 145, 147, 147, 167, 176, 179, 180, 205, 208, 210, 213, 232, 242, 250, 266, 267, 271, 275, 292, 303, 379, 391, 392, 399, 412, 418, 508, 511, 530, 533, 540, 543, 671, 674, 685, 687, 871, 876, 974, 976, 1029, 1031, 1061, 1064, 1122, 1124, 1125, 1126, 1175, 1175, 1256, 1258, 1400, 1400, 1403, 1403, 1418, 1421, 1440, 1443, 1451, 1454, 1460, 1475, 1481, 1482, 1489, 1492, 1534, 1540, 1666, 1696, 2235, 2245, 2298, 2304, 3010, 3010, 3032, 3033, 3056, 3057, 3078, 3078, 3095, 3095, 3120, 3120, 3164, 3168], "q = (1, 0, 0)": [-43, 11, 38, 40, 56, 57, 70, 77, 81, 87, 91, 103, 107, 124, 133, 139, 148, 151, 165, 177, 182, 190, 202, 205, 210, 211, 230, 239, 252, 265, 271, 275, 279, 289, 304, 378, 391, 391, 396, 413, 415, 506, 512, 531, 532, 537, 547, 671, 673, 685, 686, 870, 878, 973, 977, 1029, 1031, 1063, 1063, 1121, 1123, 1123, 1127, 1175, 1176, 1256, 1257, 1398, 1403, 1403, 1406, 1417, 1421, 1441, 1441, 1452, 1459, 1464, 1466, 1476, 1489, 1491, 1492, 1532, 1539, 1672, 1684, 2227, 2255, 2294, 2306, 3010, 3010, 3032, 3033, 3056, 3056, 3077, 3078, 3095, 3096, 3120, 3120, 3164, 3168], "q = (1, 0, 1/2)": [-41, -20, 38, 47, 55, 65, 68, 71, 72, 91, 93, 97, 110, 110, 126, 155, 157, 159, 173, 174, 176, 182, 195, 204, 208, 215, 231, 243, 252, 266, 271, 274, 276, 284, 304, 378, 390, 391, 398, 414, 415, 506, 512, 531, 531, 537, 547, 671, 675, 683, 685, 870, 878, 974, 977, 1029, 1031, 1061, 1062, 1122, 1123, 1123, 1126, 1175, 1176, 1256, 1257, 1398, 1401, 1402, 1403, 1421, 1421, 1441, 1442, 1449, 1454, 1464, 1466, 1476, 1489, 1492, 1493, 1536, 1538, 1668, 1676, 2227, 2255, 2296, 2306, 3010, 3010, 3032, 3032, 3056, 3057, 3077, 3078, 3095, 3095, 3120, 3120, 3164, 3168], "q = (1/2, 1/2, 1/2)": [-31, -15, 47, 55, 58, 77, 78, 83, 89, 99, 108, 109, 111, 134, 144, 148, 154, 156, 159, 170, 188, 190, 198, 207, 207, 210, 216, 233, 257, 261, 270, 272, 285, 285, 293, 385, 385, 392, 398, 413, 415, 512, 514, 528, 531, 543, 545, 668, 673, 684, 684, 872, 874, 967, 969, 1030, 1030, 1060, 1063, 1119, 1123, 1124, 1127, 1175, 1176, 1256, 1257, 1400, 1401, 1404, 1409, 1420, 1421, 1440, 1440, 1451, 1453, 1466, 1466, 1481, 1486, 1490, 1491, 1534, 1537, 1667, 1675, 2242, 2279, 2299, 2301, 3010, 3010, 3032, 3033, 3056, 3056, 3077, 3078, 3095, 3096, 3120, 3120, 3164, 3167], "q = (1/2, 1/2, 0)": [-28, -19, 35, 52, 66, 69, 79, 84, 85, 101, 107, 107, 113, 137, 149, 149, 150, 160, 160, 164, 189, 191, 201, 207, 208, 209, 216, 232, 253, 258, 272, 274, 285, 288, 294, 385, 386, 392, 397, 413, 415, 511, 514, 527, 532, 542, 545, 668, 673, 683, 685, 872, 874, 966, 969, 1030, 1030, 1060, 1063, 1119, 1123, 1124, 1127, 1175, 1175, 1256, 1257, 1400, 1400, 1406, 1412, 1419, 1419, 1440, 1441, 1452, 1453, 1466, 1467, 1481, 1486, 1490, 1491, 1533, 1536, 1671, 1672, 2242, 2285, 2300, 2300, 3010, 3010, 3032, 3033, 3056, 3056, 3077, 3078, 3095, 3096, 3120, 3120, 3164, 3168]}, "dispersion_cm-1": {"(ζ, 0, 0)": {"ζ = 0": [-47, 0, 0, 0, 32, 62, 73, 77, 79, 93, 96, 100, 114, 121, 140, 145, 157, "…", 3095, 3120, 3120, 3164, 3168], "ζ = 1/2*": [-46, 14, 26, 33, 50, 56, 74, 75, 82, 87, 92, 99, 105, 125, 132, "…", 3095, 3120, 3120, 3164, 3168], "ζ = 1": [-43, 11, 38, 40, 56, 57, 70, 77, 81, 87, 91, 103, 107, 124, 133, "…", 3096, 3120, 3120, 3164, 3168]}, "(0, ζ, 0)": {"ζ = 0": [-47, 0, 0, 0, 33, 62, 73, 79, 79, 93, 96, 100, 113, 121, 140, 145, 157, "…", 3095, 3095, 3120, 3120, 3164, 3168], "ζ = 1/2*": [-33, -14, 32, 41, 65, 75, 82, 84, 87, 101, 106, 114, 114, 134, 145, "…", 3096, 3120, 3120, 3164, 3167], "ζ = 1": [-43, 11, 38, 40, 56, 57, 70, 77, 81, 87, 91, 103, 107, 124, 133, "…", 3096, 3120, 3120, 3164, 3168]}, "(0, 0, ζ)": {"ζ = 0": [-47, 0, 0, 0, 32, 62, 73, 77, 79, 93, 98, 100, 114, 121, 140, 145, 157, "…", 3095, 3120, 3120, 3164, 3168], "ζ = 1/4*": [-48, 13, 29, 31, 50, 61, 74, 80, 83, 90, 91, 95, 104, 127, 138, "…", 3095, 3120, 3120, 3164, 3168], "ζ = 11/24*": [-48, 20, 25, 51, 59, 72, 77, 78, 80, 87, 88, 90, 105, 130, 135, "…", 3095, 3095, 3120, 3120, 3164, 3168], "ζ = 1/2": [-48, 20, 24, 52, 59, 72, 77, 77, 80, 87, 88, 90, 105, 130, 135, "…", 3095, 3095, 3120, 3120, 3164, 3168]}}, "density_of_states": {"bin_width_cm-1": 200, "percent_of_modes": [20, 15, 8, 4, 4, 10, 3, 16, 2, 0, 0, 4, 0, 0, 0, 13], "percent_imaginary": 1.4}, "mean_frequency_cm-1": null, "zero_point_energy_meV_per_atom": null, "vibrational_entropy_J_per_K_mol_atoms": null, "isochoric_heat_capacity_J_per_K_mol_atoms": null}, "structure": {"cell": {"a": 12.975, "b": 7.304, "c": 7.962, "beta": 112.14}, "sites": [["Ni", "2a", 0, 0, 0], ["C", "4i", 0.18, 0, 0.3473], ["C", "4i", 0.1868, 0, 0.6568], ["C", "4i", 0.3601, 0, 0.5952], ["C", "8j", 0.1151, 0.3456, 0.9289], ["O", "4i", 0.0763, 0, 0.2797], ["N", "4i", 0.2392, 0, 0.5246], ["N", "4i", 0.3705, 0, 0.1388], ["N", "8j", 0.105, 0.1998, 0.9808], ["H", "4i", 0.0969, 0, 0.5883], ["H", "4i", 0.2295, 0, 0.2621], ["H", "4i", 0.3886, 0, 0.4829], ["H", "8j", 0.108, 0.3783, 0.3213], ["H", "8j", 0.2128, 0.1211, 0.743]], "relaxed_in": "r²SCAN+rVV10", "starting_structure": "a measured one from the Crystallography Open Database"}, "ground_state": {"method": "r²SCAN+rVV10", "program": "our DFT code", "energy_above_hull_meV_per_atom": 225, "magnetic_order": "ferromagnetic", "kind_of_order_is_decided_in_this_method": false}, "notes_on_the_results": {"notes": ["There are imaginary modes at 6 of the 6 wavevectors that were calculated. The lowest calculated mode is 48i cm⁻¹ at q = (0, 0, 1/2). It has 64% of its kinetic energy on C and 31% on H, and moves the atoms mostly along b. H moves furthest. So the crystal would distort at 0 K, unless zero-point motion prevents it. Heat can make such a structure stable, which harmonic phonons can't show.", "The optical frequencies at Γ are without the shift of the longitudinal modes, which takes none above the highest.", "The sums over the modes don't count as values, since they need every mode to be real. With every imaginary mode, which is 1.4% of all, taken as a real one of the same size, the sums over the zone give a mean frequency of 1074 cm⁻¹, a zero-point energy of 199.8 meV per atom, and at 298 K an entropy of 13.8 and a heat capacity of 11.0 J/(K·mol of atoms). The lowest gap in the spectrum runs from 315 to 377 cm⁻¹.", "The forces are those of its calculated ferromagnetic order at 0 K.", "The remaining notes are on the crystal's structure and ground state.", "The magnetic order is undecided, since the lowest states are too close to rank with confidence. The spins lie 7.3 Å or more apart and hardly couple, so they would be paramagnetic at all but the lowest temperatures.", "The gap depends on the order: in r²SCAN+rVV10 and on the same k-points, another state, with opposed spins and no net moment, has a gap that is 0.26 eV wider."]}, "run_times": {"this_property": ["Our DFT code, r²SCAN+rVV10 single point, 270 runs (spin-polarised): from 12 s (35 atoms, 4×4×4 k-mesh) to 3.7 min (70 atoms, 32 k-points) on 16 vCPUs, summing to 4.7 h.", "Our DFT code, PBEsol+U single point (35 atoms, 30 k-points, spin-polarised): 28 s on 4 vCPUs (Intel Xeon).", "Our DFT code, PBEsol+U relaxation, 3 runs (35 atoms, spin-polarised): from 6 s (3×3×3 k-mesh, 2 steps) to 23 s (30 k-points, 16 steps) on 16 vCPUs (AMD EPYC), summing to 45 s.", "Our DFT code, PBEsol+U single point with band energies, 2 runs (35 atoms, 120 k-points, spin-polarised): 12 s (bands at 32 k-points) and 15 s (bands at 64 k-points) on 16 vCPUs (AMD EPYC).", "Our DFT code, PBEsol+U DFPT permittivity and Born charges with their ground state (35 atoms, 3×3×3 k-mesh, further k-points of its own for the field's response, spin-polarised): 50 s on 16 vCPUs (Intel Xeon).", "phonopy, phonon spectrum and thermal properties from given force constants (35 atoms): 32 s on 4 vCPUs (Intel Xeon).", "phonopy, phonon density of states from given force constants (35 atoms): 12 s on 4 vCPUs (Intel Xeon).", "phonopy, phonon dispersion from given force constants (35 atoms): 3 s on 4 vCPUs (AMD EPYC).", "Together these used 75 vCPU-hours."]}}